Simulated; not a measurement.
{"material": "Y₃Si₅ on In₂AsP(001)", "family": "semiconductors under one contact", "design": {"semiconductor": "In2AsP", "face": "(001)", "contact": "Y3Si5"}, "name": "Y₃Si₅ on In₂AsP(001)", "semiconductor": "In2AsP", "semiconductor_face": "(001)", "contact": "Y3Si5", "contact_structure": "AlB₂ type with ordered vacancies", "contact_space_group": "P-62m", "spin": "none, so any magnetic order is left out", "terminating_element": null, "segregated_element": null, "method": "Periodic cells of alternating semiconductor and contact, each with two interfaces and its own orientation of the contact, which takes the strain. The learned potential PET-MAD chose each cell's endings and arrangement. Our DFT code then relaxed all but the semiconductor's middle in r²SCAN (PAW, 480 eV). A barrier joins r²SCAN's Fermi level to the bulk's HSE06 band edges through the electrostatic potential in that middle, with spin–orbit coupling in the valence edge. It and the interface energy are means of the cell's two interfaces. The interface energy is against the bulk semiconductor and the strained contact, whose strain energy is the learned potential's, at the chemical potentials given, which are in the middle of any range that is left free, and against the pure element for any added atoms. That with no reservoir has each cell at the potentials that favour it least, of those that the two crystals allow with the difference between the two mixed elements held as given. A relaxation has settled once its forces are under 0.12 eV/Å and the next step promises under 0.03 eV, or once they are under 0.35 eV/Å and two steps have gained under 0.03 eV.", "check_against_measurements": {"summary": "The calculated electron barriers were compared with 84 published values, for cleanly laid metals and a few silicides on 16 semiconductors, and their difference between two semiconductors under one contact was 0.42 eV off (root mean square), or 0.38 eV without two partly finished cases. Diamond, SiC, GaN and ZnO were then set aside, as their barriers had been 0.6 to 1.2 eV off in separate checks of changing the contact, and on the other eleven it was 0.30 eV off, against 0.58 eV for predicting none, with barriers that were 0.16 eV too low on average, and nearly 0.4 eV on ZnS, ZnTe and CdTe. The difference between two contacts on one III–V crystal was worse than predicting none, and so was that between two nitrides or other such compounds on Si or Ge. On Ge, counting a later comparison, six of the seven contacts that were calculated under 0.35 eV measure 0.49 to 0.60. The ordered alloys, InAs, GaSb, AlSb, AlP, BP, BAs, BeTe, CdSe, the polar faces of CdS, compound contacts on any of these but Si and Ge, hole barriers, interface energies and the effect of changing the face are unchecked.", "properties": {"electron barrier": {"bar": "missed, with an error in a change of 0.42 eV, against a bar of 0.40 and 1.50 for predicting no change, once two partly finished cases are counted", "least_change_taken_as_resolved": "0.45 eV"}}, "failed": {"a barrier's change between two contacts on one III–V crystal": "an error in a change of 0.22 eV, against a bar of 0.40 and 0.17 for predicting no change", "a barrier's change between two nitrides or other such compounds on Si or Ge": "an error in a change of 0.36 eV, against a bar of 0.40 and 0.26 for predicting no change"}}, "notes": ["arsenic's chemical potential is against its layers as r²SCAN relaxed them, which lie much further apart than in grey arsenic", "every interface is clean and at 0 K; the search lets the outer 3 to 4 Å of each crystal mix, which for a reactive metal can take up most or all of the contact, as that may be only 11 Å thick", "the search is short and can miss the lowest arrangement, and the barriers have no image lowering or band bending", "the k-mesh is shifted to leave out the zone's centre, so states at a band's very edge aren't sampled; a negative barrier means that the Fermi level lies in the band, and its size is rough", "VASP supplied the band edges' small steps from the k-mesh to the true extrema, and the spin–orbit shift", "the two mixed elements' chemical potentials differ as the energies of formation of InAs and InP do, or as nearly as the contact allows", "In₂AsP is an ordered crystal, which stands for the alloy with equal parts"], "caution": "Some of these results are doubtful; see the notes after them.", "electron_barrier_eV": -0.2, "hole_barrier_eV": 0.96, "hse06_band_gap_eV": 0.75, "interface_energy_J_per_m2": 0.01, "interface_energy_with_no_reservoir_J_per_m2": 0.74, "values_are": "means over the cells", "cells_without_a_result": 0, "barrier_standard_error_eV": 0.14, "barrier_standard_error_is": "from the 0.14 eV by which such a contact's cells usually scatter", "chemical_potentials_against_the_elements_eV": {"In": -0.37, "As": -0.39, "P": -0.37, "Y": -0.96, "Si": -0.58}, "cells": [{"contact_face": "(10-10)", "contact_strains_percent": [2.0, -4.0], "area_angstrom2": 108.3, "formula": "As30In54P30Si50Y38", "electron_barrier_eV": -0.2, "hole_barrier_eV": 0.96, "interface_energy_J_per_m2": 0.01, "rough_electron_barriers_at_the_semiconductors_upper_and_lower_faces_from_the_field_in_its_middle_eV": [-0.12, -0.29], "k_mesh": [4, 2, 1], "largest_force_eV_per_angstrom": 0.057, "relaxation_settled": true, "thickest_mixed_layer_angstrom": 1.6, "contact_atoms": 88, "contact_atoms_over_3.6_angstrom_from_the_semiconductors": 63, "structure_from_the_learned_potential": {"lattice_angstrom": [[8.495, 0.0, 0.0], [0.0, 12.744, 0.0], [1.9, -5.667, 45.568]], "species": ["Si", "Si", "Si", "Si", "Si", "Y", "Si", "Si", "Y", "Si", "Y", "Y", "Y", "Y", "Y", "Si", "Y", "P", "P", "P", "P", "Y", "P", "P", "In", "In", "In", "In", "In", "In", "As", "As", "As", "As", "As", "As", "In", "In", "In", "In", "In", "In", "P", "P", "P", "P", "P", "P", "In", "In", "In", "In", "In", "In", "As", "As", "As", "As", "As", "As", "In", "In", "In", "In", "In", "In", "P", "P", "P", "P", "P", "P", "In", "In", "In", "In", "In", "In", "As", "As", "As", "As", "As", "As", "In", "In", "In", "In", "In", "In", "P", "P", "P", "P", "P", "P", "In", "In", "In", "In", "In", "In", "As", "As", "As", "As", "As", "As", "In", "In", "In", "In", "In", "In", "P", "P", "P", "P", "P", "P", "In", "In", "In", "In", "In", "In", "As", "As", "As", "As", "As", "As", "Y", "Y", "Y", "Si", "Y", "Y", "Si", "Si", "Si", "Si", "Si", "Si", "Si", "Si", "Y", "Y", "Y", "Y", "Y", "Y", "Y", "Y", "Si", "Si", "Si", "Si", "Si", "Si", "Si", "Si", "Y", "Y", "Y", "Y", "Si", "Si", "Si", "Si", "Si", "Si", "Si", "Si", "Si", "Si", "Si", "Si", "Y", "Y", "Y", "Y", "Y", "Y", "Y", "Y", "Si", "Si", "Si", "Si", "Si", "Si", "Si", "Si", "Y", "Y", "Y", "Y", "Si", "Si", "Si", "Si"], "cartesian_positions_angstrom": [[4.476, 4.186, -17.413], [4.456, 10.499, -17.306], [0.232, 10.511, -17.238], [4.465, 1.8, -17.038], [0.203, 8.162, -16.941], [2.338, 12.44, -16.891], [0.224, 4.093, -16.8], [0.228, 1.746, -16.777], [6.626, 12.441, -16.797], [4.492, 8.186, -16.646], [2.372, 6.083, -16.63], [6.574, 6.085, -16.608], [2.234, 9.297, -15.086], [2.404, 2.906, -15.072], [6.56, 2.873, -15.062], [4.544, 11.302, -15.072], [6.708, 9.368, -14.962], [4.483, 4.781, -14.926], [0.281, 11.276, -14.957], [0.192, 7.272, -14.828], [4.464, 0.848, -14.894], [2.296, 12.416, -13.354], [0.248, 2.214, -13.377], [4.087, 10.28, -13.17], [4.368, 5.129, -12.246], [0.07, 7.333, -12.043], [0.138, 4.422, -11.905], [4.257, 1.867, -11.854], [4.309, 7.959, -11.882], [8.249, 0.639, -11.463], [6.537, 8.469, -10.601], [6.353, 4.23, -10.576], [2.07, 8.46, -10.594], [2.123, 12.733, -10.518], [5.968, 0.045, -10.539], [2.357, 4.275, -10.525], [6.373, 10.614, -8.988], [6.354, 2.126, -8.91], [6.375, 6.362, -8.95], [2.105, 10.572, -8.963], [2.14, 2.162, -8.924], [2.133, 6.387, -8.924], [8.495, 10.62, -7.501], [8.495, 2.124, -7.501], [8.495, 6.372, -7.501], [4.247, 10.62, -7.501], [4.247, 2.124, -7.501], [4.247, 6.372, -7.501], [0.0, 0.0, -6.048], [0.0, 4.248, -6.048], [0.0, 8.496, -6.048], [4.247, 0.0, -6.048], [4.247, 4.248, -6.048], [4.247, 8.496, -6.048], [6.371, 12.744, -4.501], [6.371, 4.248, -4.501], [6.371, 8.496, -4.501], [2.124, 12.744, -4.501], [2.124, 4.248, -4.501], [2.124, 8.496, -4.501], [6.371, 10.62, -2.952], [6.371, 2.124, -2.952], [6.371, 6.372, -2.952], [2.124, 10.62, -2.952], [2.124, 2.124, -2.952], [2.124, 6.372, -2.952], [8.495, 10.62, -1.5], [8.495, 2.124, -1.5], [8.495, 6.372, -1.5], [4.247, 10.62, -1.5], [4.247, 2.124, -1.5], [4.247, 6.372, -1.5], [0.0, 0.0, -0.047], [0.0, 4.248, -0.047], [0.0, 8.496, -0.047], [4.247, 0.0, -0.047], [4.247, 4.248, -0.047], [4.247, 8.496, -0.047], [6.371, 12.744, 1.5], [6.371, 4.248, 1.5], [6.371, 8.496, 1.5], [2.124, 12.744, 1.5], [2.124, 4.248, 1.5], [2.124, 8.496, 1.5], [6.371, 10.62, 3.048], [6.371, 2.124, 3.048], [6.371, 6.372, 3.048], [2.124, 10.62, 3.048], [2.124, 2.124, 3.048], [2.124, 6.372, 3.048], [8.495, 10.62, 4.501], [8.495, 2.124, 4.501], [8.495, 6.372, 4.501], [4.247, 10.62, 4.501], [4.247, 2.124, 4.501], [4.247, 6.372, 4.501], [0.0, 0.0, 5.954], [0.0, 4.248, 5.954], [0.0, 8.496, 5.954], [4.247, 0.0, 5.954], [4.247, 4.248, 5.954], [4.247, 8.496, 5.954], [6.371, 12.744, 7.501], [6.371, 4.248, 7.501], [6.371, 8.496, 7.501], [2.124, 12.744, 7.501], [2.124, 4.248, 7.501], [2.124, 8.496, 7.501], [6.365, 10.608, 9.025], [6.364, 2.131, 9.009], [6.365, 6.382, 9.064], [2.116, 10.648, 9.032], [2.116, 2.102, 9.015], [2.119, 6.368, 9.093], [0.0, 2.046, 10.44], [4.234, 2.043, 10.439], [4.236, 10.661, 10.483], [-0.002, 10.662, 10.483], [8.46, 6.364, 10.598], [4.273, 6.364, 10.6], [0.002, 4.128, 11.896], [4.235, 4.124, 11.896], [7.909, 12.738, 11.914], [4.82, 12.736, 11.913], [0.118, 8.567, 11.945], [4.118, 8.568, 11.947], [6.368, 9.181, 13.461], [6.366, 3.414, 13.482], [2.121, 4.26, 13.516], [2.118, 8.591, 13.722], [0.614, 0.166, 14.408], [3.625, 0.152, 14.407], [6.365, 0.543, 14.609], [4.159, 10.036, 15.238], [0.078, 10.04, 15.239], [6.372, 7.513, 15.222], [4.128, 3.36, 15.275], [0.106, 3.357, 15.274], [6.366, 11.234, 16.943], [6.366, 4.692, 16.898], [2.118, 4.79, 16.993], [2.118, 11.061, 17.134], [6.364, 2.298, 17.094], [6.366, 8.901, 17.135], [2.118, 8.716, 17.166], [2.117, 2.437, 17.249], [4.278, 6.782, 17.266], [8.453, 6.782, 17.265], [0.077, 0.39, 17.375], [4.159, 0.39, 17.374], [0.02, 9.96, 19.056], [-0.012, 3.592, 19.029], [4.22, 9.961, 19.053], [4.25, 3.591, 19.03], [2.118, 12.057, 19.268], [2.117, 5.672, 19.185], [6.366, 12.039, 19.174], [6.364, 5.638, 19.107], [2.122, 1.677, 19.572], [2.122, 8.004, 19.501], [6.369, 1.626, 19.426], [6.371, 7.997, 19.372], [-0.023, 0.279, 21.084], [-0.02, 6.645, 21.044], [4.261, 0.279, 21.084], [4.259, 6.644, 21.046], [2.123, 10.503, 21.106], [2.123, 4.166, 21.07], [6.37, 10.536, 21.064], [6.37, 4.171, 21.065], [2.12, 1.652, 22.645], [2.122, 8.035, 22.586], [6.369, 1.65, 22.644], [6.369, 8.024, 22.64], [2.119, 12.051, 22.969], [2.12, 5.674, 22.972], [6.366, 12.037, 22.996], [6.366, 5.67, 22.967], [0.003, 3.607, 23.101], [-0.014, 9.989, 23.094], [4.237, 3.607, 23.103], [4.254, 9.989, 23.095], [-0.024, 0.414, 24.823], [0.009, 6.791, 24.774], [4.266, 0.414, 24.824], [4.236, 6.791, 24.785], [2.114, 2.43, 24.958], [2.12, 8.866, 24.85], [6.371, 2.468, 24.911], [6.367, 8.856, 24.923], [2.123, 4.808, 25.272], [2.121, 11.215, 25.206], [6.372, 4.82, 25.236], [6.375, 11.201, 25.348], [-0.026, 3.44, 26.837], [0.086, 9.846, 26.827], [4.262, 3.409, 26.815], [4.154, 9.864, 26.822], [2.118, 0.784, 26.883], [2.117, 7.461, 26.776], [6.383, 1.089, 26.931], [6.392, 7.27, 26.754]]}, "structure_relaxed_in_r2scan": {"lattice_angstrom": [[8.495, 0.0, 0.0], [0.0, 12.744, 0.0], [1.901, -5.675, 45.541]], "species": ["Si", "Si", "Si", "Si", "Si", "Y", "Si", "Si", "Y", "Si", "Y", "Y", "Y", "Y", "Y", "Si", "Y", "P", "P", "P", "P", "Y", "P", "P", "In", "In", "In", "In", "In", "In", "As", "As", "As", "As", "As", "As", "In", "In", "In", "In", "In", "In", "P", "P", "P", "P", "P", "P", "In", "In", "In", "In", "In", "In", "As", "As", "As", "As", "As", "As", "In", "In", "In", "In", "In", "In", "P", "P", "P", "P", "P", "P", "In", "In", "In", "In", "In", "In", "As", "As", "As", "As", "As", "As", "In", "In", "In", "In", "In", "In", "P", "P", "P", "P", "P", "P", "In", "In", "In", "In", "In", "In", "As", "As", "As", "As", "As", "As", "In", "In", "In", "In", "In", "In", "P", "P", "P", "P", "P", "P", "In", "In", "In", "In", "In", "In", "As", "As", "As", "As", "As", "As", "Y", "Y", "Y", "Si", "Y", "Y", "Si", "Si", "Si", "Si", "Si", "Si", "Si", "Si", "Y", "Y", "Y", "Y", "Y", "Y", "Y", "Y", "Si", "Si", "Si", "Si", "Si", "Si", "Si", "Si", "Y", "Y", "Y", "Y", "Si", "Si", "Si", "Si", "Si", "Si", "Si", "Si", "Si", "Si", "Si", "Si", "Y", "Y", "Y", "Y", "Y", "Y", "Y", "Y", "Si", "Si", "Si", "Si", "Si", "Si", "Si", "Si", "Y", "Y", "Y", "Y", "Si", "Si", "Si", "Si"], "cartesian_positions_angstrom": [[4.472, 4.215, -17.446], [4.434, 10.47, -17.312], [0.228, 10.498, -17.224], [4.463, 1.834, -17.046], [0.204, 8.147, -16.935], [2.355, 12.441, -16.868], [0.215, 4.07, -16.858], [0.222, 1.729, -16.741], [6.603, 12.438, -16.761], [4.49, 8.166, -16.615], [2.351, 6.075, -16.641], [6.587, 6.079, -16.616], [2.223, 9.314, -15.134], [2.415, 2.899, -15.134], [6.551, 2.852, -15.091], [4.542, 11.269, -15.066], [6.736, 9.362, -15.028], [4.484, 4.79, -14.978], [0.267, 11.314, -14.967], [0.211, 7.242, -14.829], [4.456, 0.82, -14.946], [2.302, 12.466, -13.395], [0.255, 2.25, -13.384], [4.004, 10.293, -13.151], [4.355, 5.222, -12.315], [0.091, 7.3, -12.053], [0.132, 4.387, -11.885], [4.258, 1.956, -11.821], [4.322, 8.031, -11.873], [8.257, 0.624, -11.503], [6.572, 8.476, -10.591], [6.306, 4.214, -10.58], [2.061, 8.458, -10.573], [2.155, 12.738, -10.526], [5.97, 0.016, -10.565], [2.383, 4.271, -10.525], [6.383, 10.613, -8.994], [6.358, 2.098, -8.934], [6.372, 6.368, -8.975], [2.107, 10.578, -8.978], [2.126, 2.152, -8.943], [2.137, 6.386, -8.939], [8.495, 10.62, -7.501], [8.495, 2.124, -7.501], [8.495, 6.372, -7.501], [4.247, 10.62, -7.501], [4.247, 2.124, -7.501], [4.247, 6.372, -7.501], [0.0, 0.0, -6.048], [0.0, 4.248, -6.048], [0.0, 8.496, -6.048], [4.247, 0.0, -6.048], [4.247, 4.248, -6.048], [4.247, 8.496, -6.048], [6.371, 12.744, -4.501], [6.371, 4.248, -4.501], [6.371, 8.496, -4.501], [2.124, 12.744, -4.501], [2.124, 4.248, -4.501], [2.124, 8.496, -4.501], [6.371, 10.62, -2.952], [6.371, 2.124, -2.952], [6.371, 6.372, -2.952], [2.124, 10.62, -2.952], [2.124, 2.124, -2.952], [2.124, 6.372, -2.952], [8.495, 10.62, -1.5], [8.495, 2.124, -1.5], [8.495, 6.372, -1.5], [4.247, 10.62, -1.5], [4.247, 2.124, -1.5], [4.247, 6.372, -1.5], [0.0, 0.0, -0.047], [0.0, 4.248, -0.047], [0.0, 8.496, -0.047], [4.247, 0.0, -0.047], [4.247, 4.248, -0.047], [4.247, 8.496, -0.047], [6.371, 12.744, 1.5], [6.371, 4.248, 1.5], [6.371, 8.496, 1.5], [2.124, 12.744, 1.5], [2.124, 4.248, 1.5], [2.124, 8.496, 1.5], [6.371, 10.62, 3.048], [6.371, 2.124, 3.048], [6.371, 6.372, 3.048], [2.124, 10.62, 3.048], [2.124, 2.124, 3.048], [2.124, 6.372, 3.048], [8.495, 10.62, 4.501], [8.495, 2.124, 4.501], [8.495, 6.372, 4.501], [4.247, 10.62, 4.501], [4.247, 2.124, 4.501], [4.247, 6.372, 4.501], [0.0, 0.0, 5.954], [0.0, 4.248, 5.954], [0.0, 8.496, 5.954], [4.247, 0.0, 5.954], [4.247, 4.248, 5.954], [4.247, 8.496, 5.954], [6.371, 12.744, 7.501], [6.371, 4.248, 7.501], [6.371, 8.496, 7.501], [2.124, 12.744, 7.501], [2.124, 4.248, 7.501], [2.124, 8.496, 7.501], [6.368, 10.609, 9.046], [6.367, 2.135, 9.027], [6.367, 6.382, 9.079], [2.119, 10.65, 9.05], [2.119, 2.102, 9.028], [2.12, 6.369, 9.112], [0.006, 2.072, 10.442], [4.233, 2.071, 10.441], [4.238, 10.686, 10.484], [0.002, 10.688, 10.485], [8.458, 6.387, 10.605], [4.276, 6.387, 10.606], [0.016, 4.151, 11.914], [4.219, 4.15, 11.913], [7.909, 12.77, 11.928], [4.822, 12.768, 11.927], [0.132, 8.605, 11.971], [4.104, 8.604, 11.972], [6.366, 9.274, 13.467], [6.364, 3.406, 13.475], [2.118, 4.322, 13.543], [2.117, 8.504, 13.741], [0.588, 0.173, 14.447], [3.648, 0.163, 14.446], [6.365, 0.43, 14.61], [4.153, 9.998, 15.262], [0.082, 9.998, 15.263], [6.367, 7.516, 15.187], [4.119, 3.261, 15.252], [0.116, 3.262, 15.253], [6.366, 11.184, 17.004], [6.364, 4.673, 16.896], [2.118, 4.751, 17.028], [2.118, 11.073, 17.145], [6.364, 2.287, 17.114], [6.364, 8.849, 17.155], [2.117, 8.72, 17.189], [2.118, 2.386, 17.259], [4.268, 6.772, 17.263], [8.461, 6.772, 17.264], [0.057, 0.375, 17.423], [4.179, 0.374, 17.424], [0.014, 9.96, 19.072], [-0.014, 3.592, 19.031], [4.221, 9.96, 19.072], [4.25, 3.593, 19.032], [2.118, 12.067, 19.269], [2.119, 5.669, 19.188], [6.365, 12.032, 19.21], [6.364, 5.644, 19.096], [2.119, 1.68, 19.591], [2.117, 7.991, 19.501], [6.365, 1.614, 19.444], [6.365, 7.982, 19.382], [-0.015, 0.254, 21.095], [-0.024, 6.616, 21.037], [4.251, 0.255, 21.098], [4.26, 6.616, 21.042], [2.117, 10.55, 21.112], [2.12, 4.186, 21.065], [6.365, 10.538, 21.079], [6.367, 4.225, 21.06], [2.116, 1.642, 22.664], [2.12, 8.028, 22.542], [6.368, 1.639, 22.638], [6.366, 8.006, 22.643], [2.117, 12.051, 22.983], [2.118, 5.673, 22.964], [6.365, 12.034, 23.007], [6.367, 5.663, 22.971], [0.004, 3.612, 23.116], [-0.012, 9.989, 23.106], [4.232, 3.612, 23.124], [4.248, 9.99, 23.105], [-0.03, 0.414, 24.818], [0.005, 6.789, 24.74], [4.267, 0.41, 24.824], [4.236, 6.787, 24.759], [2.111, 2.426, 24.947], [2.12, 8.837, 24.821], [6.372, 2.47, 24.89], [6.364, 8.835, 24.909], [2.114, 4.796, 25.231], [2.117, 11.186, 25.18], [6.368, 4.812, 25.223], [6.371, 11.169, 25.296], [-0.019, 3.416, 26.815], [0.074, 9.796, 26.794], [4.25, 3.385, 26.788], [4.158, 9.816, 26.787], [2.106, 0.776, 26.846], [2.115, 7.469, 26.768], [6.372, 1.124, 26.906], [6.392, 7.27, 26.74]]}}], "notes_on_the_results": {"notes": ["in cell 1 the two interfaces together are rich in the semiconductor's anions, as the search could choose among a face's endings and add atoms; a real contact with fewer to draw on could have another barrier", "at electron barriers under 0.10 eV the Fermi level is inside r²SCAN's own conduction band, whose electrons may hold the barrier up", "in its cell the two crystals have mixed, so the interface isn't abrupt: the barrier there is that of the mixed layer found, and not of the contact's own crystal and face, and the interface energy includes the heat of that reaction, as far as this thin cell and short search let it go", "the search could add or remove atoms at the chemical potentials given, as if from a reservoir, and the interface energy includes what that gained; had the two crystals been their only source, with pure elements left over or the alloy's proportions shifted, the same cells would give 0.74 J/m², or less if those elements reacted in turn", "along (001) this ordered alloy is a stack of pure planes, and the search tried only three of each face's four endings, so which parent compound's layer meets the contact, and a surplus of up to a plane, may come from that limit or from only a slight preference"]}, "run_times": ["structure search with the learned potential PET-MAD (202 atoms): 812 s on 16 vCPUs (AMD EPYC).", "r²SCAN relaxation in our DFT code (202 atoms): 214 s on 60 vCPUs (Intel Xeon).", "r²SCAN single point in our DFT code (202 atoms): 871 s on 60 vCPUs (Intel Xeon)."]}